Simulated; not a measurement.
{"formula": "LaZr2F11", "space_group": "Ibam", "property": "electric field gradients and quadrupole couplings", "method": {"name": "r²SCAN", "program": "dft", "known_error": "In our tests on 74 crystals, 83 quadrupole couplings of various elements lay typically 10% from the measured ones, and within 25% four times in five, though small ones can be far off."}, "notes": ["The gradients are for atoms at rest. Vzz is the tensor's principal value of largest size. A coupling is the size of eQVzz/h, for the isotope's tabulated quadrupole moment Q (Stone, IAEA, INDC(NDS)-0833, 2021). A site's number counts its element's sites in the structure's order.", "The remaining notes are on the crystal's structure and ground state.", "The gap of a halide in r²SCAN is typically 25 to 35% too narrow, by our tests."], "structure": {"cell": {"a": 7.811, "b": 10.144, "c": 11.139}, "sites": [["La", "4a", 0, 0, 0.25], ["Zr", "8j", 0.1317, 0.3195, 0], ["F", "4d", 0.5, 0, 0], ["F", "8j", 0.1306, 0.7197, 0], ["F", "16k", 0.1027, 0.1869, 0.1353], ["F", "16k", 0.2371, 0.0772, 0.3725]], "relaxed_in": "r²SCAN", "starting_structure": "a calculated one from the Materials Project"}, "values": {"sites": {"La": {"Vzz_1e21_V_per_m2": 8.19, "asymmetry": 0.37, "Vzz_axis": "along c", "isotope": "139La", "quadrupole_coupling_size_MHz": 40.8, "highest_NQR_line_MHz": 8.63}, "Zr": {"Vzz_1e21_V_per_m2": -6.41, "asymmetry": 0.36, "isotope": "91Zr", "quadrupole_coupling_size_MHz": 27.3, "highest_NQR_line_MHz": 7.99}, "F1": {"Vzz_1e21_V_per_m2": 10.1, "asymmetry": 0.5}, "F2": {"Vzz_1e21_V_per_m2": 9.98, "asymmetry": 0.09}, "F3": {"Vzz_1e21_V_per_m2": 6.45, "asymmetry": 0.51}, "F4": {"Vzz_1e21_V_per_m2": 6.22, "asymmetry": 0.39}}}, "ground_state": {"method": "r²SCAN", "program": "dft", "energy_above_hull_meV_per_atom": 11, "magnetic_order": "none"}, "run_times": {"this_property": ["r²SCAN single point with electric field gradients (28 atoms, 96 k-points): 10 s on 16 vCPUs (AMD EPYC)."]}}